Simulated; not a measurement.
{"series": "Knocking Si, kicked with any ligands of its own, off α-cristobalite SiO₂(101) with 4.9 F per nm², along the normal, after a modification (O replaced by 2 F)", "what_changes": "the coverage, and with it the site", "about": "These values are gathered from the members' own records, and the series may have further members that aren't given here. A pair of members is compared in the methods that have both. The methods disagree on it if two put it in opposite orders, each by more than any stated margin, and it's otherwise too close to tell if one is within that margin. Signs are counted likewise. A percentage is null where the mean size is within the margin. Agreement between methods doesn't show that they're right.", "quantities": [{"quantity": "the least kick that takes it off, in eV", "methods_and_checks": ["Molecular dynamics in r²SCAN in VASP, on few k-points, with each threshold found to within 3%. Where surfaces are compared, each has one site, chosen for its few bonds to the host, and beside a foreign atom if any is. It needn't be the easiest site. A group's atoms all get the same velocity, and the threshold for a recoil of just one of them could be quite different. A sample was searched again in other functionals. Three thresholds in r²SCAN were checked against electron-beam damage. A threshold's largest part is the energy to free an atom, which was checked by 24 elements' cohesive energies, without zero-point or spin–orbit terms. In r²SCAN those are a mean of 0.36 eV (6%) off, and the differences between elements 0.51 eV (25%), of which 94% have the right sign. The three thresholds meet the marks that were set beforehand, and those differences miss theirs, of 20%. Neither check has a surface of this sort, so it's unchecked."], "members": [{"member": "none: SiF from atom 80, with 3 bonds to O", "r²SCAN": 23.6}, {"member": "1 in the cell, or 0.6 per nm²: SiF₂ from atom 88, with 2 bonds to O", "note": "SiF₂O leaves.", "r²SCAN": 17.2}, {"member": "6 in the cell, or 3.7 per nm²: SiF₃ from atom 65, with 1 bond to O", "note": "SiF₃O leaves.", "r²SCAN": 10.6}]}, {"quantity": "the frozen removal energy, in eV", "methods_and_checks": ["In VASP, on few k-points. The energy to take the kicked atoms far away with every atom frozen, theirs and the slab's, as single points on the r²SCAN structure. The slab and the free atoms are each neutral, and each the lowest that a few starting spins led to. The other methods start from r²SCAN's electronic states, and only rVV10 has long-range dispersion. Nothing relaxes, so it's more than a desorption energy. It can't be measured."], "members": [{"member": "none: SiF from atom 80, with 3 bonds to O", "r²SCAN": 16.16, "r²SCAN+rVV10": 16.32, "PBEsol": 16.26, "RPBE": 14.74, "HSE06": 16.02}, {"member": "1 in the cell, or 0.6 per nm²: SiF₂ from atom 88, with 2 bonds to O", "r²SCAN": 10.56, "r²SCAN+rVV10": 10.75, "PBEsol": 10.47, "RPBE": 9.33, "HSE06": 10.31}, {"member": "6 in the cell, or 3.7 per nm²: SiF₃ from atom 65, with 1 bond to O", "r²SCAN": 6.39, "r²SCAN+rVV10": 6.62, "PBEsol": 6.42, "RPBE": 5.59, "HSE06": 6.21}], "agreement": {"margin": 0.1, "all methods": {"on_each_member's_sign": {"agree": 3, "disagree": 0}, "on_each_pair's_order": {"agree": 3, "disagree": 0}}, "r²SCAN+rVV10 against r²SCAN": {"on_each_member's_sign": {"agree": 3, "disagree": 0}, "on_each_pair's_order": {"agree": 3, "disagree": 0}, "mean_difference": 0.193, "mean_absolute_difference_as_percent_of_the_mean_size": 1.8, "mean_absolute_difference_in_changes_between_members_as_percent_of_their_mean_size": 0.7}, "PBEsol against r²SCAN": {"on_each_member's_sign": {"agree": 3, "disagree": 0}, "on_each_pair's_order": {"agree": 3, "disagree": 0}, "mean_difference": 0.0133, "mean_absolute_difference_as_percent_of_the_mean_size": 0.7, "mean_absolute_difference_in_changes_between_members_as_percent_of_their_mean_size": 1.9}, "RPBE against r²SCAN": {"on_each_member's_sign": {"agree": 3, "disagree": 0}, "on_each_pair's_order": {"agree": 3, "disagree": 0}, "mean_difference": -1.15, "mean_absolute_difference_as_percent_of_the_mean_size": 10.4, "mean_absolute_difference_in_changes_between_members_as_percent_of_their_mean_size": 6.3}, "HSE06 against r²SCAN": {"on_each_member's_sign": {"agree": 3, "disagree": 0}, "on_each_pair's_order": {"agree": 3, "disagree": 0}, "mean_difference": -0.19, "mean_absolute_difference_as_percent_of_the_mean_size": 1.7, "mean_absolute_difference_in_changes_between_members_as_percent_of_their_mean_size": 1.1}}}]}